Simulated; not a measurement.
{"formula": "Na3Fe2O6", "space_group": "C2", "property": "refractive index and optical absorption", "method": {"name": "r²SCAN+U by independent particles, moved to HSE06's gap, without excitons, local fields, phonons or spin–orbit coupling", "program": "dft", "known_error": "We have no test on magnets, and in our tests on 54 other crystals with direct gaps over 1.2 eV, it missed the refractive index measured below the gap by 3% on average."}, "notes": ["The onsets share the error of HSE06's gap. In our tests on 44 magnetic insulators of 3d metals, HSE06 missed the measured gap, mostly an edge of absorption, by 0.7 eV on average, and was usually too wide.", "The remaining notes are on the crystal's structure and ground state.", "In our tests on oxides, the gap in r²SCAN with a U missed measured ones by 0.5 eV on average, and was about as often too wide as too narrow.", "r²SCAN+U can choose the wrong magnetic order, or give one to a crystal that really has none."], "caution": "Some of these results are doubtful; see the notes after them.", "values": {"refractive_index_at_long_wavelengths": 2.42, "electronic_permittivity": 5.87, "refractive_index_at_589_nm": 2.78, "refractive_index_at_589_nm_by_polarisation": {"at 48° from c": 2.3, "at 29° from a": 2.62, "along b": 3.34}, "birefringence_at_long_wavelengths": 0.507, "birefringence_at_589_nm": 1.042, "abbe_number": null, "onset_of_direct_absorption_at_1_per_μm_eV": 1.88, "onset_above_band_gap_eV": 0.01, "onset_of_direct_absorption_at_10_per_μm_eV": 2.18, "direct_absorption_at_589_nm_per_μm": 4.9, "efficiency_of_an_ideal_solar_cell_0.5_μm_thick_by_direct_absorption_percent": 22.2}, "structure": {"cell": {"a": 5.138, "b": 8.982, "c": 5.736, "beta": 108.46}, "sites": [["Na", "2a", 0, 0, 0], ["Na", "2a", 0, 0.3423, 0], ["Na", "2b", 0, 0.8427, 0.5], ["Fe", "2b", 0, 0.1734, 0.5], ["Fe", "2b", 0, 0.5111, 0.5], ["O", "4c", 0.1885, 0.3585, 0.694], ["O", "4c", 0.2252, 0.5334, 0.3029], ["O", "4c", 0.2312, 0.1556, 0.3113]], "relaxed_in": "r²SCAN+U (U = 2.5 eV on Fe)", "starting_structure": "a calculated one from the Open Quantum Materials Database"}, "ground_state": {"method": "r²SCAN+U", "program": "dft", "energy_above_hull_meV_per_atom": 78, "magnetic_order": "antiferromagnetic"}, "notes_on_the_results": {"notes": ["Every transition is moved up by 1.05 eV, which makes the least direct gap 1.88 eV, as in HSE06. That is also its band gap.", "The transition across r²SCAN+U's least direct gap is weak: its Kane energy 2|p|²/m is 0.03 eV, as a mean over polarisations. No transition at that point up to 3.0 eV higher has a mean Kane energy of 1 eV.", "Some polarisation reaches 1 per μm at 1.88 eV, and at 2.08 eV all of them do, a spread of 0.20 eV. The first polarisation lies at 7° from a and the last nearly perpendicular to the ab plane, 86° apart.", "Up to 9 eV, the mean ε₂, smoothed by 0.1 eV, has peaks of 2.0 at 2.2 eV, 10 at 3.1 eV and 8.0 at 5.5 eV.", "Light of 589 nm lies above the direct gap, so the index there is the real part of a complex one, which we haven't tested and which can change fast with the wavelength. The mean index rises by 0.1514 from 656 to 486 nm, for an Abbe number of 11.8, which doesn't count, since the crystal absorbs at or near those wavelengths.", "Sunlight (AM1.5G) offers 17.6 mA/cm² above the band gap of 1.88 eV, of which a film 500 nm thick on a mirror, with no reflection at its front, absorbs 15.3. With only the radiative loss of a perfect absorber with that gap, a film's efficiency would be 22.2%. That is as uncertain as the absorption near the edge.", "The shift exceeds the gap that it corrects, so the strength of the absorption near the edge is uncertain. Where that absorption is strong, the index is uncertain too, even at long wavelengths. In a magnet one shift for all transitions is crude, and those within an ion's own shell, which colour many such crystals, are missing."]}, "run_times": {"this_property": ["HSE06 single point with band energies (22 atoms, 36 k-points, bands at 5 k-points, spin-polarised): 81 s on 16 vCPUs (Intel Xeon).", "r²SCAN+U single point with independent-particle optics (22 atoms, 180 k-points, 45-point k-mesh for the optics, 174 bands, k·p interpolation between the k-points, spin-polarised): 95 s on 16 vCPUs (Intel Xeon).", "r²SCAN+U single point with independent-particle optics (22 atoms, 180 k-points, 1 k-point for the optics, 48 empty bands, spin-polarised): 51 s on 16 vCPUs (AMD EPYC).", "Together these used 61 vCPU-minutes."]}}